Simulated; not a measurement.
{"formula": "Fr4CoO4", "space_group": "C2/m", "property": "relaxed structure and formation energy", "method": {"name": "r²SCAN+U+rVV10 (U = 2.3 eV on Co)", "program": "our DFT code", "known_error": "On oxides and halides with a U in our tests, it missed measured formation enthalpies by 0.03 eV per atom and volumes by 2% on average."}, "notes": ["DFT took every step of the relaxation. No distortion of lower symmetry was looked for, except any that an order of spins or orbitals brings, so the crystal may be unstable against one.", "The values with spin–orbit coupling rest on a further run, with no atom moved and the spins started along c. All the others leave it out. In our tests on six compounds, our DFT code and VASP differed by 0.01 eV per atom on average in the coupling's effect on the formation energy.", "The hull is built from a list of measured and predicted phases of these elements, in the same method. Most of those were relaxed by a learned potential and then loosely by DFT, which in a few left the potential's cell as it was.", "The energies of the metals with a U, and of O₂, F₂ and Cl₂, each have a shift that is fitted to measured formation enthalpies.", "A label such as Fr1 counts that element's sites, in the structure's order.", "The formation energy is relative to bcc Fr (a calculated form, as the solid has never been made), Co's fitted energy and O₂'s fitted energy.", "Nearly all the compounds of Fr from which the hull is built are copies of like elements' compounds, so a missing competing phase is likelier than usual.", "Francium has no stable isotope, so this crystal is radioactive.", "Its gap is called direct or indirect in the zone of the magnetic cell, which is twice as large as the crystal's primitive cell and folds its bands.", "In our tests on oxides, the gap in r²SCAN with a U missed measured ones by 0.5 eV on average, and was about as often too wide as too narrow.", "r²SCAN+U+rVV10 can choose the wrong magnetic order, or give one to a crystal that really has none."], "caution": "Some of these results are doubtful; see the notes after them.", "values": {"formation_energy_eV_per_atom": -1.256, "energy_above_hull_meV_per_atom": 74, "band_gap_eV": 1.25, "gap_is_direct": false, "least_direct_gap_eV": 1.28, "density_g_per_cm3": 7.67, "volume_Å3_per_atom": 24.43, "magnetic_order": "antiferromagnetic", "kind_of_order_is_decided_in_this_method": true, "net_moment_μB_per_formula_unit": 0.0, "formation_energy_with_spin_orbit_eV_per_atom": -1.266, "band_gap_with_spin_orbit_eV": 1.25, "dimensions_of_bonding": 3, "is_polar": false, "nearest_neighbours_Å": {"Co–O": 1.8, "Fr–O": 2.93}, "neighbours": {"Fr1": "4 O (2 at 2.93 and 2 at 3.01 Å) [FrO₄, all to one side, with angles of 52, 86, 99 and 138°]", "Fr2": "6 O (4 at 3.06 and 2 at 3.26 Å)", "Co": "4 O at 1.80 Å [CoO₄ square]", "O": "1 Co at 1.80 Å and 5 Fr at 2.93 to 3.26 Å"}, "shortest_distances_of_other_pairs_Å": {"Fr–Fr": 3.73, "Fr–Co": 3.74}, "lowest_mixture_of_other_formulas": [{"formula": "Fr6Co2O7", "space_group": "P2_1/c", "share_of_atoms": 0.833, "formation_energy_eV_per_atom": -1.363, "structure_is_by_analogy": true}, {"formula": "Fr2O", "space_group": "R-3m", "share_of_atoms": 0.167, "formation_energy_eV_per_atom": -1.164, "structure_is_by_analogy": true}], "energy_above_that_mixture_meV_per_atom": 74}, "structure": {"cell": {"a": 10.523, "b": 6.659, "c": 6.693, "beta": 110.34}, "sites": [["Fr", "4i", 0.1907, 0, 0.5874], ["Fr", "4i", 0.3911, 0, 0.1697], ["Co", "2a", 0, 0, 0], ["O", "8j", 0.1057, 0.1915, 0.1675]], "relaxed_in": "r²SCAN+U+rVV10 (U = 2.3 eV on Co)", "before_relaxation": {"source": "a guess, made by putting other elements into another crystal's structure, with its cell estimated from like compounds, by learned potentials and a fit to DFT's volumes", "space_group": "C2/m", "cell": {"a": 10.6, "b": 6.809, "c": 6.794, "beta": 108.94}, "sites": [["Fr", "4i", 0.1908, 0, 0.5893], ["Fr", "4i", 0.3843, 0, 0.1577], ["Co", "2a", 0, 0, 0], ["O", "8j", 0.0992, 0.1923, 0.1753]]}}, "notes_on_the_results": {"notes": ["Another structure of this formula, one built by analogy with a form of Cs₄CoO₄, in space group I-42m, lies 18 meV per atom above the crystal.", "The relaxed crystal is itself among the listed phases, one built by analogy with a form of Cs₄IrO₄.", "Occupations of the d shells' natural orbitals, out of 1 for each spin, with U = 2.3 eV on Co: Co, majority 1.00 × 2, 0.99, 0.96, 0.68 and minority 0.94, 0.52, 0.34, 0.30 × 2.", "The electrons with a U may settle in several states, and this is the lowest that a search found in this cell."]}, "run_times": {"relaxation_and_ground_state": ["Our DFT code, r²SCAN+U+rVV10 single point, 14 runs: from 26 s (9 atoms, 24 k-points, light settings) to 91 s (18 atoms, 12 k-points, spin-polarised, light settings) on 4 vCPUs (Intel Xeon), summing to 14 min.", "Our DFT code, r²SCAN+U+rVV10 single point, 4 runs (spin-polarised): from 18 s (18 atoms, 18 k-points, light settings) to 51 s (9 atoms, 180 k-points) on 16 vCPUs, summing to 2.4 min.", "Our DFT code, r²SCAN+U+rVV10 search for the lowest filling of the orbitals, 2 runs (spin-polarised, light settings): 34 s (9 atoms, 12 k-points) and 74 s (18 atoms, 8 k-points) on 4 vCPUs (Intel Xeon).", "Our DFT code, r²SCAN+U+rVV10 relaxation (9 atoms, 48 k-points, spin-polarised, 8 steps): 2.6 min on 16 vCPUs (Intel Xeon).", "Our DFT code, r²SCAN+U+rVV10 single point with band energies, 4 runs (18 atoms, spin-polarised): from 26 s (90 k-points, bands at 10 k-points) to 2.2 min (90 k-points, bands at 75 k-points) on 16 vCPUs, summing to 5.1 min.", "Our DFT code, r²SCAN+U+rVV10+SOC single point with band energies (18 atoms, 12 k-points, bands at 16 k-points): 4.4 min on 16 vCPUs (Intel Xeon).", "Together these used 4.9 vCPU-hours."]}}